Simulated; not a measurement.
{"series": "on several surfaces: HfCp(NMe₂)₃ dissociates at its bond to NMe₂", "what_changes": "the surface", "about": "These values are gathered from the members' own records, and the series may have further members that aren't given here. A pair of members is compared in the methods that have both. The methods disagree on it if two put it in opposite orders, each by more than any stated margin, and it's otherwise too close to tell if one is within that margin. Signs are counted likewise. A percentage is null where the mean size is within the margin. Agreement between methods doesn't show that they're right.", "quantities": [{"quantity": "the adsorption energy, in eV", "methods_and_checks": [{"for": ["bare Si(100), with buckled dimers (p(2×2))", "bare monoclinic HfO₂(-111)"], "about": "Plane-wave PAW DFT on slabs in the DFT code, with no zero-point terms. A learned potential proposed the structures, r²SCAN+rVV10 converged them, and any other method is a single point on those. This sort of step missed our check against measurements. Against 2 measured activation energies of water's and methanol's sticking on Si(001), with zero-point terms added, r²SCAN+rVV10 was off by 0.45 eV on average (123% of their mean size), and too low in each. On the same structures the error was 0.27 eV (74%) in HSE06-D3(BJ), 0.33 eV (92%) in rev-vdW-DF2, 0.15 eV (40%) in RPBE. An apparent activation energy of sticking is only a rough measure of the saddle's energy from the gas. No precursor was checked. RPBE has no dispersion term, so can put a state that dispersion binds, as it does a large adsorbed molecule, far too high. The methods' agreement is therefore also counted without it."}, {"for": ["bare TiN(100)"], "about": "Plane-wave PAW DFT on slabs in the DFT code, with no zero-point terms. A learned potential proposed the structures, r²SCAN+rVV10 converged them, and any other method is a single point on those. This sort of step missed our check against measurements. Against 10 barriers from the gas to the dissociation of H₂, CH₄ and NH₃ on elemental metals, derived from experiments, r²SCAN+rVV10 was off by 0.34 eV on average (55% of their mean size), and too low in 9. Of 24 differences over 0.3 eV between those cases, r²SCAN+rVV10 had the right sign in 24, and was off by 0.26 eV (35%) on average. Most of the references are for a rigid face, where ours relaxes. That of H₂ on Ru is on the way in from the gas, where ours is a later saddle. No precursor was checked. RPBE has no dispersion term, so can put a state that dispersion binds, as it does a large adsorbed molecule, far too high. The methods' agreement is therefore also counted without it."}], "members": [{"member": "bare Si(100), with buckled dimers (p(2×2))", "note": "Its own record lists a doubt. Its path starts with one bond already parted, for which no saddle was located. A deeper minimum, in which a bond had already parted, isn't counted. Its barrier is out of a deeper well, in which a bond has already changed.", "r²SCAN+rVV10": -2.12, "HSE06-D3(BJ)": -2.36, "rev-vdW-DF2": -1.93, "RPBE": 0.08}, {"member": "bare TiN(100)", "note": "Its own record lists a doubt. The program warned of one of its states in rev-vdW-DF2 and RPBE.", "r²SCAN+rVV10": -2.13, "rev-vdW-DF2": -1.65, "RPBE": 1.68}, {"member": "bare monoclinic HfO₂(-111)", "note": "Its own record lists a doubt. Its path starts with one bond already parted, for which no saddle was located.", "r²SCAN+rVV10": -3.05, "HSE06-D3(BJ)": -3.21, "rev-vdW-DF2": -2.34, "RPBE": 0.98, "ωB97M-V": -3.44}], "agreement": {"margin": 0.03, "all methods but RPBE": {"on_each_member's_sign": {"agree": 3, "disagree": 0}, "on_each_pair's_order": {"agree": 2, "disagree": 0, "too_close_to_tell": 1}}, "all methods": {"on_each_member's_sign": {"agree": 0, "disagree": 3}, "on_each_pair's_order": {"agree": 1, "disagree": 1, "too_close_to_tell": 1}}, "rev-vdW-DF2 against r²SCAN+rVV10": {"on_each_member's_sign": {"agree": 3, "disagree": 0}, "on_each_pair's_order": {"agree": 2, "disagree": 0, "too_close_to_tell": 1}, "mean_difference": 0.46, "mean_absolute_difference_as_percent_of_the_mean_size": 18.9, "mean_absolute_difference_in_changes_between_members_as_percent_of_their_mean_size": 55.9}, "HSE06-D3(BJ) against r²SCAN+rVV10": {"on_each_member's_sign": {"agree": 2, "disagree": 0}, "on_each_pair's_order": {"agree": 1, "disagree": 0}, "mean_difference": -0.2, "mean_absolute_difference_as_percent_of_the_mean_size": 7.7, "mean_absolute_difference_in_changes_between_members_as_percent_of_their_mean_size": 8.6}, "RPBE against r²SCAN+rVV10": {"on_each_member's_sign": {"agree": 0, "disagree": 3}, "on_each_pair's_order": {"agree": 1, "disagree": 1, "too_close_to_tell": 1}, "mean_difference": 3.35, "mean_absolute_difference_as_percent_of_the_mean_size": 137.5, "mean_absolute_difference_in_changes_between_members_as_percent_of_their_mean_size": 196.8}}}, {"quantity": "the reaction energy, in eV", "methods_and_checks": [{"for": ["bare Si(100), with buckled dimers (p(2×2))", "bare monoclinic HfO₂(-111)"], "about": "Plane-wave PAW DFT on slabs in the DFT code, with no zero-point terms. A learned potential proposed the structures, r²SCAN+rVV10 converged them, and any other method is a single point on those. This sort of step missed our check against measurements. Against 2 measured activation energies of water's and methanol's sticking on Si(001), with zero-point terms added, r²SCAN+rVV10 was off by 0.45 eV on average (123% of their mean size), and too low in each. On the same structures the error was 0.27 eV (74%) in HSE06-D3(BJ), 0.33 eV (92%) in rev-vdW-DF2, 0.15 eV (40%) in RPBE. An apparent activation energy of sticking is only a rough measure of the saddle's energy from the gas. No precursor was checked. RPBE has no dispersion term, so can put a state that dispersion binds, as it does a large adsorbed molecule, far too high. The methods' agreement is therefore also counted without it."}, {"for": ["bare TiN(100)"], "about": "Plane-wave PAW DFT on slabs in the DFT code, with no zero-point terms. A learned potential proposed the structures, r²SCAN+rVV10 converged them, and any other method is a single point on those. This sort of step missed our check against measurements. Against 10 barriers from the gas to the dissociation of H₂, CH₄ and NH₃ on elemental metals, derived from experiments, r²SCAN+rVV10 was off by 0.34 eV on average (55% of their mean size), and too low in 9. Of 24 differences over 0.3 eV between those cases, r²SCAN+rVV10 had the right sign in 24, and was off by 0.26 eV (35%) on average. Most of the references are for a rigid face, where ours relaxes. That of H₂ on Ru is on the way in from the gas, where ours is a later saddle. No precursor was checked. RPBE has no dispersion term, so can put a state that dispersion binds, as it does a large adsorbed molecule, far too high. The methods' agreement is therefore also counted without it."}], "members": [{"member": "bare Si(100), with buckled dimers (p(2×2))", "note": "Its own record lists a doubt. A deeper minimum, in which a bond had already parted, isn't counted. Its barrier is out of a deeper well, in which a bond has already changed.", "r²SCAN+rVV10": -4.66, "HSE06-D3(BJ)": -5.01, "rev-vdW-DF2": -4.18, "RPBE": -1.66}, {"member": "bare TiN(100)", "note": "Its own record lists a doubt. The program warned of one of its states in rev-vdW-DF2 and RPBE.", "r²SCAN+rVV10": -2.75, "rev-vdW-DF2": -2.26, "RPBE": 1.07}, {"member": "bare monoclinic HfO₂(-111)", "note": "Its own record lists a doubt.", "r²SCAN+rVV10": -3.9, "HSE06-D3(BJ)": -4.19, "rev-vdW-DF2": -3.19, "RPBE": -0.04, "ωB97M-V": -4.24}], "agreement": {"margin": 0.03, "all methods but RPBE": {"on_each_member's_sign": {"agree": 3, "disagree": 0}, "on_each_pair's_order": {"agree": 3, "disagree": 0}}, "all methods": {"on_each_member's_sign": {"agree": 2, "disagree": 1}, "on_each_pair's_order": {"agree": 3, "disagree": 0}}, "rev-vdW-DF2 against r²SCAN+rVV10": {"on_each_member's_sign": {"agree": 3, "disagree": 0}, "on_each_pair's_order": {"agree": 3, "disagree": 0}, "mean_difference": 0.56, "mean_absolute_difference_as_percent_of_the_mean_size": 14.9, "mean_absolute_difference_in_changes_between_members_as_percent_of_their_mean_size": 12.0}, "HSE06-D3(BJ) against r²SCAN+rVV10": {"on_each_member's_sign": {"agree": 2, "disagree": 0}, "on_each_pair's_order": {"agree": 1, "disagree": 0}, "mean_difference": -0.32, "mean_absolute_difference_as_percent_of_the_mean_size": 7.5, "mean_absolute_difference_in_changes_between_members_as_percent_of_their_mean_size": 7.9}, "RPBE against r²SCAN+rVV10": {"on_each_member's_sign": {"agree": 2, "disagree": 1}, "on_each_pair's_order": {"agree": 3, "disagree": 0}, "mean_difference": 3.56, "mean_absolute_difference_as_percent_of_the_mean_size": 94.4, "mean_absolute_difference_in_changes_between_members_as_percent_of_their_mean_size": 45.0}}}]}